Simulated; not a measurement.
{"formula": "ScRh3Zn2", "space_group": "P-3m1", "property": "relaxed structure and formation energy", "method": {"name": "r²SCAN", "program": "dft", "known_error": "On alloys and other crystals with few anions or none in our tests, it missed measured formation enthalpies by 0.05 eV per atom and volumes by 1.5% on average. Its competing phases and elements may have used any of our builds. Put on one zero, their energies agreed within 0.13 meV per atom in nine of ten, but about one magnetic run in fifty ended in another state."}, "notes": ["A learned potential took the relaxation's first steps, and DFT finished it. No distortion of lower symmetry was looked for, except any that an order of spins or orbitals brings, so the crystal may be unstable against one.", "The hull is built from a list of measured and predicted phases of these elements, in the same method. Most of those were relaxed by a learned potential and then loosely by DFT, which in a few left the potential's cell as it was.", "In our tests the cohesive energies of 22 transition metals missed by 0.4 eV per atom on average, and a compound carries its elements' errors in proportion.", "The states at the Fermi level are averaged over about 0.1 eV.", "A label such as Rh1 counts that element's sites, in the structure's order.", "The formation energy is relative to hcp Sc (ferromagnetic in r²SCAN, unlike the real metal; the moments lower that metal by about 40 meV per Sc atom), fcc Rh and hcp Zn."], "values": {"formation_energy_eV_per_atom": -0.702, "energy_above_hull_meV_per_atom": 14, "cohesive_energy_eV_per_atom": 4.58, "band_gap_eV": 0.0, "states_at_fermi_level_per_eV_per_atom": 0.41, "unenhanced_sommerfeld_coefficient_mJ_per_K2_per_mol_of_atoms": 0.97, "density_g_per_cm3": 9.41, "volume_Å3_per_atom": 14.25, "magnetic_order": "none", "dimensions_of_bonding": 3, "is_polar": false, "nearest_neighbours_Å": {"Rh–Zn": 2.56, "Sc–Rh": 2.66}, "neighbours": {"Sc": "8 Rh (7 at 2.66 and 1 at 2.68 Å) and 6 Zn (3 at 3.04 and 3 at 3.08 Å)", "Rh1": "5 Zn (1 at 2.57, 3 at 2.63 and 1 at 2.72 Å), 3 Sc at 2.66 Å and 6 Rh (3 at 3.05 and 3 at 3.10 Å)", "Rh2": "7 Zn (1 at 2.56, 3 at 2.63 and 3 at 2.66 Å), 1 Sc at 2.66 Å and 6 Rh (3 at 2.99 and 3 at 3.05 Å)", "Rh3": "4 Zn (3 at 2.65 and 1 at 2.66 Å), 4 Sc (3 at 2.66 and 1 at 2.68 Å) and 6 Rh (3 at 3.05 and 3 at 3.10 Å)", "Zn1": "8 Rh (6 at 2.65 and 2 at 2.72 Å) and 6 Sc at 3.08 Å", "Zn2": "8 Rh (2 at 2.57 and 6 at 2.63 Å) and 6 Zn at 3.04 Å", "Zn3": "8 Rh (1 at 2.56, 3 at 2.63 and 4 at 2.66 Å), 3 Zn at 3.04 Å and 3 Sc at 3.04 Å"}, "lowest_mixture_of_other_formulas": [{"formula": "ScRh4Zn3", "space_group": "R-3m", "share_of_atoms": 0.667, "formation_energy_eV_per_atom": -0.643, "structure_is_from": "Alexandria"}, {"formula": "ScRh2Zn", "space_group": "P4/mmm", "share_of_atoms": 0.333, "formation_energy_eV_per_atom": -0.83, "structure_is_from": "OQMD"}], "energy_above_that_mixture_meV_per_atom": 3}, "structure": {"cell": {"a": 4.323, "c": 10.571}, "sites": [["Sc", "2d", "1/3", "2/3", 0.1707], ["Rh", "2c", 0, 0, 0.2569], ["Rh", "2d", "1/3", "2/3", 0.4222], ["Rh", "2d", "1/3", "2/3", 0.9167], ["Zn", "1a", 0, 0, 0], ["Zn", "1b", 0, 0, 0.5], ["Zn", "2d", "1/3", "2/3", 0.6646]], "relaxed_in": "r²SCAN", "before_relaxation": {"source": "a calculated one from the Alexandria database", "space_group": "P-3m1", "cell": {"a": 4.367, "c": 10.679}, "sites": [["Sc", "2d", "1/3", "2/3", 0.1705], ["Rh", "2c", 0, 0, 0.2563], ["Rh", "2d", "1/3", "2/3", 0.4214], ["Rh", "2d", "1/3", "2/3", 0.917], ["Zn", "1a", 0, 0, 0], ["Zn", "1b", 0, 0, 0.5], ["Zn", "2d", "1/3", "2/3", 0.665]]}}, "notes_on_the_results": {"notes": ["The crystal lies 14 meV per atom above another structure of this formula, one from OQMD in space group P-3m1 too but with its atoms arranged differently. That structure has a formation energy of −0.716 eV per atom and 14.2 Å³ per atom, and is listed with 6 atoms in its primitive cell. On its own mesh of k-points, that structure's gap is zero in r²SCAN.", "No lower state came from starting with parallel or opposed spins."]}, "run_times": {"relaxation_and_ground_state": ["The learned potential PET-MAD, first guess at the structure, which DFT may not use (12 atoms): 11 s on 4 vCPUs (AMD EPYC).", "r²SCAN single point, 10 runs (12 atoms): from 9 s (243 k-points, light settings) to 52 s (243 k-points, spin-polarised, light settings) on 4 vCPUs (Intel Xeon), summing to 4.9 min.", "r²SCAN single point, 2 runs (24 atoms, 128 k-points, spin-polarised, light settings): 11 to 47 s each on 16 vCPUs.", "r²SCAN relaxation (12 atoms, 243 k-points, 4 steps): 9 s on 16 vCPUs (Intel Xeon).", "r²SCAN single point with band energies (12 atoms, 243 k-points, bands at 139 k-points): 5 s on 16 vCPUs (AMD EPYC).", "Together these used 39 vCPU-minutes."]}}